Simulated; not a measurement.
{"formula": "Mg2TaNbN4", "space_group": "P2/m", "property": "electric field gradients and quadrupole couplings", "method": {"name": "r²SCAN", "program": "dft", "known_error": "In our tests on 74 crystals, 83 quadrupole couplings of various elements lay typically 10% from the measured ones, and within 25% four times in five, though small ones can be far off."}, "notes": ["The gradients are for atoms at rest. Vzz is the tensor's principal value of largest size. A coupling is the size of eQVzz/h, for the isotope's tabulated quadrupole moment Q (Stone, IAEA, INDC(NDS)-0833, 2021). A site's number counts its element's sites in the structure's order.", "Spin–orbit coupling is left out, which can move the gradients at and beside Ta. In our tests it moved some heavy elements' by next to nothing, and Bi's in Bi₂Se₃ by over half."], "caution": "Some of these results are doubtful; see the notes after them.", "values": {"sites": {"Mg1": {"Vzz_1e21_V_per_m2": 0.09, "asymmetry": 0.89, "isotope": "25Mg", "quadrupole_coupling_size_MHz": 0.431, "highest_NQR_line_MHz": 0.116}, "Mg2": {"Vzz_1e21_V_per_m2": -0.1, "asymmetry": 0.34, "isotope": "25Mg", "quadrupole_coupling_size_MHz": 0.492, "highest_NQR_line_MHz": 0.145}, "Ta": {"Vzz_1e21_V_per_m2": -8.04, "asymmetry": 0.03, "isotope": "181Ta", "quadrupole_coupling_size_MHz": 616, "highest_NQR_line_MHz": 132}, "Nb": {"Vzz_1e21_V_per_m2": -3.12, "asymmetry": 0.04, "Vzz_axis": "at 50° to its shortest bond (to N)", "isotope": "93Nb", "quadrupole_coupling_size_MHz": 24.2, "highest_NQR_line_MHz": 4.03}, "N1": {"Vzz_1e21_V_per_m2": -0.36, "asymmetry": 0.02, "isotope": "14N", "quadrupole_coupling_size_MHz": 0.176, "highest_NQR_line_MHz": 0.133}, "N2": {"Vzz_1e21_V_per_m2": -0.37, "asymmetry": 0.48, "isotope": "14N", "quadrupole_coupling_size_MHz": 0.181, "highest_NQR_line_MHz": 0.158}}}, "structure": {"cell": {"a": 5.285, "b": 3.049, "c": 5.457, "beta": 108.79}, "sites": [["Mg", "1a", 0, 0, 0], ["Mg", "1e", 0.5, 0.5, 0], ["Ta", "1f", 0, 0.5, 0.5], ["Nb", "1g", 0.5, 0, 0.5], ["N", "2m", 0.2439, 0, 0.7424], ["N", "2n", 0.248, 0.5, 0.255]], "relaxed_in": "r²SCAN", "starting_structure": "a calculated one from the Alexandria database"}, "ground_state": {"method": "r²SCAN", "program": "dft", "energy_above_hull_meV_per_atom": 105, "magnetic_order": "none"}, "notes_on_the_results": {"notes": ["By Löwdin's projections, Nb's d orbitals hold 3.76 electrons, and dxy + dx²−y² − (dxz + dyz)/2 − dz² is −0.10, with z along the axis of Vzz. These counts move charge from anions to cations, so they compare only between sites with like neighbours, and to about 0.03 electron. A positive imbalance makes Vzz more positive, but uneven p orbitals, which aren't counted, often outweigh it.", "At Mg1, Mg2, Ta, N1 and N2, a coarser mesh of k-points may change the gradient by up to a quarter, or by 0.04 × 10²¹ V/m² where it is small.", "Where the asymmetry is near 1, Vzz's sign and axis say little."]}, "run_times": {"this_property": ["r²SCAN single point with electric field gradients, 2 runs (8 atoms): 10 s (2,200 k-points) and 33 s (4,620 k-points) on 16 vCPUs.", "r²SCAN single point (8 atoms, 1,008 k-points): 7 s on 16 vCPUs (AMD EPYC).", "Together these used 13 vCPU-minutes."]}}